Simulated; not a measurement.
{"formula": "Cs2Mn3S4", "space_group": "Ibam", "property": "magnetic ground state among collinear orders", "method": {"name": "r²SCAN+rVV10", "program": "dft", "known_error": "On insulators without a U in our tests, it told rightly whether a magnet has a net moment or is an antiferromagnet in 124 of 135, missed measured ordered moments by 0.4 μB on average, and gave an order to 9 of 22 that really have none. Its competing phases and elements may have used one too. Put on one zero, their energies agreed within 0.13 meV per atom in nine of ten, but about one magnetic run in fifty ended in another state."}, "notes": ["The moments are spins alone, and a site's is that within a sphere whose radius is about 0.4 of its atom's shortest bond.", "A label such as Mn1 counts that element's sites, in the structure's order.", "Without a U, the gap in r²SCAN+rVV10 of a compound with moments on an open d shell can be several times too narrow."], "caution": "Some of these results are doubtful; see the notes after them.", "structure": {"cell": {"a": 5.802, "b": 11.371, "c": 14.058}, "sites": [["Cs", "8j", 0.2331, 0.3797, 0], ["Mn", "4a", 0, 0, 0.25], ["Mn", "8g", 0, 0.262, 0.25], ["S", "16k", 0.2263, 0.1329, 0.1543]], "relaxed_in": "r²SCAN+rVV10", "starting_structure": "a measured one from the Crystallography Open Database"}, "values": {"magnetic_order": "antiferromagnetic", "kind_of_order_is_decided_in_this_method": true, "net_moment_μB_per_formula_unit": 0.0, "site_moments_μB": {"Mn1": [4.1, -4.1], "Mn2": [3.97, -3.97]}, "list_of_orders": [{"order": "the ground state's order (spins opposed in all of the Mn2–Mn2 pairs at 2.91 Å, all of the Mn1–Mn2 pairs at 2.98 Å and all of the Mn1–Mn1 pairs at 7.03 Å)", "energy_meV_per_magnetic_atom": -370}, {"order": "spins opposed in all of the Mn2–Mn2 pairs at 2.91 Å, all of the Mn1–Mn2 pairs at 2.98 Å and none of the Mn1–Mn1 pairs at 7.03 Å", "energy_meV_per_magnetic_atom": -369}, {"order": "spins opposed in all of the Mn2–Mn2 pairs at 2.91 Å, half of the Mn1–Mn2 pairs at 2.98 Å and none of the Mn1–Mn1 pairs at 7.03 Å", "energy_meV_per_magnetic_atom": -331}, {"order": "parallel spins", "energy_meV_per_magnetic_atom": 0}]}, "ground_state": {"method": "r²SCAN+rVV10", "program": "dft", "energy_above_hull_meV_per_atom": 0}, "notes_on_the_results": {"notes": ["By their coarse meshes of k-points, the list's energies can be several meV off.", "Only estimates put some other structures of this formula higher, so one may still be lower. They rest partly on a stored DFT result in the DFT code's r²SCAN, shifted by a fit to the scale of the DFT code's r²SCAN+rVV10, and partly on a structure that a learned potential relaxed, and DFT didn't.", "Spins are opposed in all of the Mn2–Mn2 pairs at 2.91 Å and in all of the Mn1–Mn2 pairs at 2.98 Å.", "This is the lowest state found from 33 collinear starts. The list's distances and energies, per Mn, are from rougher runs with fewer k-points, on one structure close to the final one. With the two compared states relaxed and with the full k-points, this state lies 294 meV per Mn below parallel spins. The list leaves out further states, from −321 up."]}}